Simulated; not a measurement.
{"formula": "Li3PuCl7", "space_group": "Cm", "property": "relaxed structure and formation energy", "method": {"name": "r²SCAN+U (U = 1 eV on Pu)", "program": "dft", "known_error": "On 18 oxides and halides of Np and Pu in our tests, each left out of the fit of its elements' energies, it missed measured formation enthalpies by 0.04 eV per atom on average, but, partly against estimated enthalpies, it put some halides 0.05 to 0.27 too low."}, "notes": ["A learned potential took the relaxation's first steps, and DFT finished it. No distortion of lower symmetry was looked for, except any that an order of spins or orbitals brings, so the crystal may be unstable against one.", "The values with spin–orbit coupling rest on a further run, with no atom moved and the spins started along c. All the others leave it out.", "The hull is built from a list of measured and predicted phases of these elements, in the same method. Most of those were relaxed by a learned potential and then loosely by DFT, which in a few left the potential's cell as it was.", "The energies of the metals with a U, and of O₂, F₂ and Cl₂, each have a shift that is fitted to measured formation enthalpies.", "The density takes Pu's mass number as 244.", "A label such as Li1 counts that element's sites, in the structure's order.", "The formation energy is relative to bcc Li, Pu's fitted energy and Cl₂'s fitted energy.", "Our list of phases has no other structure of this formula, so none was compared.", "The moments on plutonium are the spins alone, without the orbital moment, which opposes the spin and is usually as large or larger. The real moments on plutonium, and their order, may be quite different, or they may vanish.", "Plutonium has no stable isotope, so this crystal is radioactive.", "The formation energy isn't corrected for spin–orbit coupling.", "In our tests on NpO₂ and PuO₂, the gap in r²SCAN+U was 0.9 to 1.4 eV too narrow (against the measured gaps in McCleskey et al., J. Appl. Phys. 113, 013515, 2013).", "r²SCAN+U can choose the wrong magnetic order, or give one to a crystal that really has none."], "caution": "Some of these results are doubtful; see the notes after them.", "values": {"formation_energy_eV_per_atom": -2.004, "energy_above_hull_meV_per_atom": 41, "band_gap_eV": 1.15, "gap_is_direct": false, "least_direct_gap_eV": 1.2, "density_g_per_cm3": 3.01, "volume_Å3_per_atom": 25.74, "magnetic_order": "ferromagnetic", "kind_of_order_is_decided_in_this_method": false, "net_moment_μB_per_formula_unit": 4.0, "band_gap_with_spin_orbit_eV": 1.27, "dimensions_of_bonding": 3, "is_polar": true, "nearest_neighbours_Å": {"Li–Cl": 2.29, "Pu–Cl": 2.6}, "neighbours": {"Li1 and Li2": "5 Cl at 2.29 to 2.67 Å [LiCl₅ square pyramid]", "Pu": "6 Cl at 2.60 to 2.65 Å [PuCl₆ octahedron, angles 81 to 99°]", "Cl1 and Cl2": "2 Li at 2.42 to 2.63 Å and 1 Pu at 2.62 to 2.65 Å", "Cl3": "3 Li (2 at 2.29 and 1 at 2.31 Å)", "Cl4 and Cl5": "2 Li at 2.57 to 2.67 Å and 1 Pu at 2.60 to 2.61 Å"}, "shortest_distances_of_other_pairs_Å": {"Li–Li": 3.59, "Li–Pu": 3.89}, "lowest_mixture_of_other_formulas": [{"formula": "Li2PuCl6", "space_group": "P4_2/mnm", "share_of_atoms": 0.818, "formation_energy_eV_per_atom": -2.042, "structure_is_from": "Alexandria"}, {"formula": "LiCl", "space_group": "Fm-3m", "share_of_atoms": 0.182, "formation_energy_eV_per_atom": -2.059, "structure_is_from": "the Materials Project"}], "energy_above_that_mixture_meV_per_atom": 41}, "structure": {"cell": {"a": 11.905, "b": 7.602, "c": 8.706, "beta": 134.04}, "sites": [["Li", "2a", 0, 0, 0], ["Li", "4b", 0.0056, 0.264, 0.6172], ["Pu", "2a", 0.5141, 0, 0.1071], ["Cl", "2a", 0.4651, 0, 0.7602], ["Cl", "2a", 0.5416, 0, 0.4335], ["Cl", "2a", 0.9755, 0, 0.7124], ["Cl", "4b", 0.2061, 0.2386, 0.2479], ["Cl", "4b", 0.3152, 0.2604, 0.9299]], "relaxed_in": "r²SCAN+U (U = 1 eV on Pu)", "before_relaxation": {"source": "a calculated one from the Alexandria database", "space_group": "Cm", "cell": {"a": 12.818, "b": 7.457, "c": 8.529, "beta": 130.08}, "sites": [["Li", "2a", 0, 0, 0], ["Li", "4b", 0.0645, 0.2679, 0.6898], ["Pu", "2a", 0.496, 0, 0.1012], ["Cl", "2a", 0.4698, 0, 0.7686], ["Cl", "2a", 0.5256, 0, 0.4386], ["Cl", "2a", 0.9859, 0, 0.7095], ["Cl", "4b", 0.1685, 0.244, 0.2399], ["Cl", "4b", 0.3167, 0.2612, 0.9359]]}}, "notes_on_the_results": {"notes": ["The crystal's relaxation moved far from the starting structure.", "Through its 5 Cl, Li1 shares edges with 2 Pu, and corners with 6 Li (Li–Cl–Li 117 to 135°). Through its 5 Cl, Li2 shares an edge with 1 Li, and corners with 4 Li (Li–Cl–Li 117 to 135°) and 4 Pu. Through its 6 Cl, Pu shares edges with 2 Li, and corners with 8 Li.", "The magnetic order is undecided, since the lowest states are too close to rank with confidence. The spins lie 7.0 Å or more apart and hardly couple, so they would be paramagnetic at all but the lowest temperatures.", "An order of the f orbitals strains the crystal by up to 1.2% and shifts atoms by up to 0.05 Å, which is averaged out in the structure that is given.", "Occupations of the f shells' natural orbitals, out of 1 for each spin, with U = 1 eV on Pu: Pu, majority 0.99 × 4, 0.21, 0.17, 0.07 and minority 0.13, 0.11, 0.09, 0.04, 0.03 × 2, 0.00. These 5f orbitals are found without spin–orbit coupling, which would mix them, so the real states are combinations of them.", "The electrons with a U may settle in several states, and this is the lowest that a search found in this cell. The orbitals with a U have less symmetry than the starting structure, and the atoms were free to follow. An order of f orbitals can distort a crystal far more here than it really does.", "The band gap is indirect, from Γ to the zone-boundary point k = (0.5, 0.5, −0.5). Both edges of the gap belong to the majority spin. The least direct gap within one spin lies at a point near k = (0.24, 0.34, −0.22). Here k is in the reciprocal axes of the conventional cell."]}, "run_times": {"relaxation_and_ground_state": ["The learned potential PET-OMat, first guess at the structure, which DFT may not use (11 atoms): 9 s on 4 vCPUs (Intel Xeon).", "r²SCAN+U single point, 11 runs (11 atoms, spin-polarised): from 13 s (3×3×3 k-mesh, light settings) to 1.8 min (3×3×3 k-mesh) on 4 vCPUs, summing to 13 min.", "r²SCAN+U single point, 14 runs (spin-polarised): from 17 s (22 atoms, 18 k-points, light settings) to 2.7 min (22 atoms, 72 k-points) on 16 vCPUs (Intel Xeon), summing to 10 min.", "r²SCAN+U search for the lowest filling of the orbitals, 3 runs (11 atoms, spin-polarised, light settings): from 9 s (8 k-points) to 1.7 min (2×2×2 k-mesh) on 4 vCPUs, summing to 3.0 min.", "r²SCAN+U relaxation, 8 runs (spin-polarised): from 69 s (22 atoms, 16 k-points, 2 steps) to 7.6 min (22 atoms, 90 k-points, 2 steps) on 16 vCPUs (Intel Xeon), summing to 34 min.", "r²SCAN+U single point with band energies, 2 runs (11 atoms, 180 k-points, spin-polarised): 42 s (bands at 15 k-points) and 1.8 min (bands at 113 k-points) on 16 vCPUs.", "r²SCAN+U single point with band energies (11 atoms, 3×3×3 k-mesh, bands at 17 k-points, spin-polarised): 25 s on 4 vCPUs (AMD EPYC).", "r²SCAN+U+SOC single point with band energies, 2 runs (11 atoms, 3×3×3 k-mesh): 6.2 min (bands at 17 k-points) and 14 min (with a search for the band edges over many further k-points) on 16 vCPUs (Intel Xeon).", "Together these used 19 vCPU-hours."]}}